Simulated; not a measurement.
{"formula": "YCuTe2", "space_group": "P-42_1m", "property": "spin–orbit splittings at the band edges", "method": {"name": "r²SCAN with spin–orbit coupling", "program": "dft", "known_error": "In our tests on 11 semiconductors with no atom heavier than tellurium, r²SCAN's split-off energies were typically 5% under the measured ones (in Carrier and Wei, arXiv:cond-mat/0403409), while its gaps are usually too narrow, and its spin splittings have had only one test against measurement (Sakano et al., arXiv:1205.3005)."}, "notes": ["The bands, and so the gap, were made self-consistent with spin–orbit coupling, with no atom moved.", "Coordinates of k are in the reciprocal axes of the conventional cell.", "The remaining notes are on the crystal's structure and ground state.", "r²SCAN+rVV10 puts Cu's and Ag's filled d levels too high, so such a compound's gap is typically 0.6 to 1.1 eV too narrow, and can close.", "With spin–orbit coupling a gap in r²SCAN+rVV10 is usually too narrow, so it needn't be nearer the real one than the gap without."], "caution": "The crystal's structure or ground state is in some doubt; see the notes after the results.", "structure": {"cell": {"a": 6.889, "c": 4.729}, "sites": [["Y", "2c", 0, 0.5, 0.2253], ["Cu", "2a", 0, 0, 0], ["Te", "4e", 0.1996, 0.6996, 0.7391]], "relaxed_in": "r²SCAN+rVV10", "starting_structure": "a calculated one from the Alexandria database"}, "values": {"r²SCAN_gap_without_the_coupling_eV": 1.01, "r²SCAN_gap_with_the_coupling_eV": 0.78, "valence_top_at": "Γ", "conduction_bottom_at": "near k = (0, 0, 0.04)", "valence_spin_splitting_meV": 0, "valence_spin_splitting_coefficient_α_eV_Å": 0.13, "conduction_spin_splitting_meV": 0}, "measured": ["Measured on YCuTe2 (low-temperature trigonal, P-3m1): band gap 0.6 eV (ceramic)."], "ground_state": {"method": "r²SCAN+rVV10", "program": "dft", "energy_above_hull_meV_per_atom": 110, "magnetic_order": "none"}, "notes_on_the_results": {"notes": ["Without the coupling, neither edge is a threefold level that lies clear of the other bands, so no split-off energy is given.", "Spins at the valence edge: the band's two branches lie within 1 meV of each other. Near Γ they part by 2αk, with a linear coefficient α of 0.13 eV Å across [0 0 1] and next to nothing along it. The two branches carry next to no spin.", "Spins at the conduction edge: the band's two branches lie within 1 meV of each other. The edge lies 0.048 Å⁻¹ from Γ, where time reversal makes them meet, and 26 meV lower than the band there. That is more than the splitting, so the edge has been moved by something else, and no linear coefficient describes it.", "The remaining notes are on the crystal's structure and ground state.", "Another structure of this formula, one from the Materials Project in space group P2/m, lies 88 meV per atom below the crystal."]}, "run_times": {"this_property": ["r²SCAN single point, 2 runs (8 atoms): 8 s (48 k-points) and 12 s (160 k-points) on 4 vCPUs (Intel Xeon).", "r²SCAN single point with band energies, 6 runs (8 atoms, 48 k-points): from 8 s (bands at 3 k-points) to 18 s (bands at 46 k-points) on 4 vCPUs (Intel Xeon), summing to 60 s.", "r²SCAN+SOC single point with band energies (8 atoms, 48 k-points, with a search for the band edges over many further k-points): 15 s on 16 vCPUs (AMD EPYC).", "Together these used 9.3 vCPU-minutes."]}}